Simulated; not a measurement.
{"formula": "Rb2UIBr5", "space_group": "Cm", "property": "magnetic ordering temperature, exchange couplings and magnons", "method": {"name": "r²SCAN+U (U = 1 eV on uranium) fit to collinear orders' energies, with a classical Monte Carlo", "program": "The DFT code and UppASD 6.0.2", "known_error": "Our tests had too few crystals with such spins to give its error."}, "notes": ["These values belong to the calculated collinear order, which may well not be the real one, and another order would have others.", "The couplings are from the energies of collinear orders, with the relaxed crystal held. 14 runs were made, in cells of up to 36 atoms. The k-meshes have 9 to 18 points.", "The Curie–Weiss temperature is much rougher than an ordering temperature, and can have the wrong sign where couplings compete.", "With the same couplings, quantum spins S would have mean-field and Curie–Weiss temperatures (S + 1)/S times as large as these classical ones.", "With a U the couplings and magnons may still be too strong. Classical spins order too low, which can hide that in the temperature.", "The remaining notes are on the crystal's structure and ground state.", "The ground state's moments on uranium are the spins alone, without the orbital moments that spin–orbit coupling brings. The real moments on uranium, and their order, may be quite different, or they may vanish.", "An order of f orbitals can distort a crystal far more here than it really does.", "In our tests on UO₂, CeO₂ and CeF₃, the gap in r²SCAN+U was about 1 to 3 eV too narrow (against the measured gaps in Chen and Kaltsoyannis, J. Phys. Chem. C 126, 11426, 2022; Lukens et al., Chemical Science, 2023; and Itoh et al., Journal of Luminescence, 2009).", "With spin–orbit coupling a gap in r²SCAN+U is usually too narrow, so it needn't be nearer the real one than the gap without.", "r²SCAN+U can choose the wrong magnetic order, or give one to a crystal that really has none."], "caution": "Some of these results are doubtful; see the notes after them.", "structure": {"cell": {"a": 13.94, "b": 7.809, "c": 8.02, "beta": 124.63}, "sites": [["Rb", "2a", 0, 0, 0], ["Rb", "2a", 0.4888, 0, 0.4414], ["U", "2a", 0.2412, 0, 0.7288], ["I", "2a", 0.5015, 0, 0.913], ["Br", "2a", 0.0028, 0, 0.5619], ["Br", "4b", 0.2058, 0.2482, 0.4499], ["Br", "4b", 0.2839, 0.2492, 0.0119]], "relaxed_in": "r²SCAN+U (U = 1 eV on uranium)", "starting_structure": "a calculated one from the Alexandria database"}, "values": {"curie_temperature_K": null}, "ground_state": {"method": "r²SCAN+U", "program": "dft", "energy_above_hull_meV_per_atom": 8, "magnetic_order": "ferromagnetic", "kind_of_order_is_decided_in_this_method": false}, "notes_on_the_results": {"notes": ["Because of the f moments of U, none of the figures below is given as a value.", "They are fitted to E = −Σ J e·e over pairs of unit vectors, so a positive J favours parallel spins. There are 4 couplings, out to 8.0 Å, which take in those of longer bonds. The fit misses the energies by 0.00 meV per spin, where those energies span 0.21 meV per spin. The spins are U 2.0 μB, by the orders' net moments. Spin–orbit coupling is left out, and the functional describes the f moments of U badly, so what follows may be far from the truth. One of the orders lies 0.15 meV per spin below the calculated order.", "The chief couplings in meV, each with the first atom's number of such neighbours: U–U −0.06 (2 at 7.81 Å), −0.02 (4 at 7.99 Å), −0.01 (2 at 8.02 Å), +0.02 (4 at 8.04 Å).", "All of one atom's couplings add up to: U −0.15 meV.", "Cooled in UppASD, the model ends in a spiral with a period of about 11 Å, 0.16 meV per spin below this order. In that state the U–U pairs at 7.81 Å that are parallel in this order have a mean cosine of −0.81, and the U–U pairs at 7.99 Å that are parallel in this order have a mean cosine of −0.31.", "In a classical Monte Carlo (UppASD) the cooled state orders at 0.34 K, against 0.66 K in mean field. That state isn't the collinear order that was calculated. The Curie–Weiss temperature is −0.58 K for these classical spins.", "The remaining notes are on the crystal's structure and ground state.", "The crystal's relaxation moved far from the starting structure.", "The crystal's relaxation began in space group I4mm with 9 atoms in the primitive cell, and didn't keep that symmetry.", "The magnetic order is undecided, since the lowest states are too close to rank with confidence. The spins lie 7.8 Å or more apart and hardly couple, so they would be paramagnetic at all but the lowest temperatures.", "The gap depends on the order: in r²SCAN+U and on the same k-points, another state, with opposed spins and no net moment, has a gap that is 0.09 eV wider."]}, "run_times": {"this_property": ["r²SCAN+U single point, 8 runs (spin-polarised): from 55 s (18 atoms, 18 k-points) to 3.1 min (36 atoms, 12 k-points) on 16 vCPUs (Intel Xeon), summing to 13 min.", "r²SCAN+U single point, 6 runs (18 atoms, spin-polarised): from 87 s (15 k-points) to 2.8 min (18 k-points) on 4 vCPUs (Intel Xeon), summing to 13 min.", "UppASD, classical Heisenberg Monte Carlo temperature scan with the model's ground state (1 spin and 6 couplings per cell, supercells of some thousands of spins): 42 s on 16 vCPUs (AMD EPYC).", "Together these used 4.5 vCPU-hours."]}}